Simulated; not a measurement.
{"formula": "Ba3Nb6Si4O26", "space_group": "P-62m", "property": "Seebeck coefficient against doping and temperature", "of": {"carriers": "electrons"}, "method": {"name": "Boltzmann equation at a constant relaxation time, on HSE06's bands with spin–orbit coupling, as our own script fitted them to its levels and r²SCAN's", "program": "The DFT code and BoltzTraP2 26.3.1", "known_error": "In our only tests with gaps over 1 eV in r²SCAN, on three oxides and TiCoSb, whose gaps reach 2.2 eV, it fell short of all 14 measured coefficients, typically by a third."}, "notes": ["BoltzTraP2 interpolated the bands from 97 k-points that symmetry leaves distinct, and misses further points near the edges by about 1 meV.", "Each mass is that of one parabolic band with as many electrons and the same conductivity or Seebeck coefficient.", "While one sign of carrier conducts, the coefficient depends on how the relaxation time changes with energy, and not on its length. The second set of values has scattering in proportion to the density of states, which in doped crystals missed measurements by more, nearly always falling short, and sometimes had the wrong sign.", "The highest power factor is sought among the dopings of 10¹⁷ to 10²¹ per cm³ that give the coefficient the carriers' own sign, and leave the Fermi level within 0.5 eV of the gap.", "Doping only moves the Fermi level in the static crystal's bands, which is crude at 10²¹ per cm³. Phonon drag and polarons are left out, and whether the crystal can be so doped or so heated isn't calculated.", "The remaining notes are on the crystal's structure and ground state.", "The gap in r²SCAN is typically 20 to 30% too narrow, by our tests."], "caution": "Some of these results are doubtful; see the notes after them.", "structure": {"cell": {"a": 9.05, "c": 7.713}, "sites": [["Ba", "3f", 0.3978, 0, 0], ["Nb", "6i", 0.7619, 0, 0.2565], ["Si", "4h", "1/3", "2/3", 0.2924], ["O", "2d", "1/3", "2/3", 0.5], ["O", "3f", 0.7746, 0, 0], ["O", "3g", 0.7156, 0, 0.5], ["O", "6i", 0.1772, 0, 0.2703], ["O", "12l", 0.1837, 0.696, 0.2138]], "relaxed_in": "r²SCAN", "starting_structure": "a measured one from the Crystallography Open Database"}, "values": {"net_doping_per_cm3": [1e+18, 1e+19, 1e+20, 1e+21], "seebeck_coefficient_microvolt_per_K": {"300 K": [-630, -431, -233, -32], "600 K": [-674, -475, -276, -74], "900 K": [-705, -506, -307, -115]}, "seebeck_coefficient_with_scattering_by_density_of_states_microvolt_per_K": {"300 K": [-632, -436, -251, -51], "600 K": [-697, -498, -299, -66], "900 K": [-709, -510, -310, -85]}, "seebeck_coefficient_by_axis_microvolt_per_K": {"a": {"300 K": [-548, -350, -149, 19], "600 K": [-590, -392, -190, 7], "900 K": [-618, -420, -220, -33]}, "c": {"300 K": [-632, -434, -236, -32], "600 K": [-675, -477, -277, -75], "900 K": [-706, -507, -308, -116]}}, "conductivity_over_relaxation_time_1e18_per_ohm_m_s": {"300 K": [0.025, 0.25, 2.5, 24], "600 K": [0.024, 0.24, 2.4, 23], "900 K": [0.023, 0.23, 2.3, 22]}, "conductivity_over_relaxation_time_by_axis_1e18_per_ohm_m_s": {"a": {"300 K": [0.0013, 0.012, 0.1, 0.16], "600 K": [0.00063, 0.0062, 0.055, 0.17], "900 K": [0.00041, 0.0041, 0.037, 0.15]}, "c": {"300 K": [0.072, 0.72, 7.2, 70], "600 K": [0.071, 0.71, 7.1, 68], "900 K": [0.069, 0.69, 6.9, 65]}}, "fermi_level_above_the_conduction_band_bottom_eV": {"300 K": [-0.13, -0.07, 0.0, 0.16], "600 K": [-0.3, -0.18, -0.06, 0.16], "900 K": [-0.48, -0.3, -0.12, 0.14]}, "conductivity_mass_in_electron_masses": {"300 K": [1.1, 1.1, 1.1, 1.2], "600 K": [1.2, 1.2, 1.2, 1.2], "900 K": [1.2, 1.2, 1.2, 1.3]}, "seebeck_mass_in_electron_masses": {"300 K": [2.9, 2.9, 2.7, 1.1], "600 K": [2.0, 2.0, 1.9, 1.3], "900 K": [1.7, 1.7, 1.7, 1.4]}, "highest_power_factor_over_relaxation_time_1e10_W_per_m_K2_s": {"300 K": 15, "600 K": 23, "900 K": 32}, "doping_at_that_power_factor_per_cm3": {"300 K": 2e+20, "600 K": 3e+20, "900 K": 5e+20}, "seebeck_coefficient_at_that_power_factor_microvolt_per_K": {"300 K": -177, "600 K": -184, "900 K": -175}, "gap_of_these_bands_eV": 3.87}, "ground_state": {"method": "r²SCAN", "program": "dft", "energy_above_hull_meV_per_atom": 0, "magnetic_order": "none"}, "notes_on_the_results": {"notes": ["The bands are r²SCAN's, corrected by a fit to HSE06's own levels at 34 k-points. Near the edges the fit misses a point that is left out of it by about 2 meV, on average.", "The bands have a gap of 3.87 eV, against a gap of 2.92 eV in r²SCAN with spin–orbit coupling.", "Within 0.3 eV of their bottom, the conduction bands have minima at Γ (one valley).", "The values without an axis are for grains of all orientations side by side. It can conduct under 5% as well in the plane of a and b as it does at best, so the coefficient there is of little use."]}, "run_times": {"this_property": ["r²SCAN+SOC single point with band energies, 5 runs (39 atoms, 3×3×3 k-mesh): from 28 s (bands at 4 k-points) to 2.5 min (bands at 52 k-points) on 16 vCPUs (AMD EPYC), summing to 6.6 min.", "Gaussian-process model of a hybrid's correction to the bands, 3 runs: 2 s each on 4 vCPUs (AMD EPYC), summing to 6 s.", "HSE06+SOC single point with band energies, 5 runs (39 atoms, 12 k-points, bands at 6 k-points, light settings): 6.8 to 8.0 min each on 32 vCPUs (AMD EPYC), summing to 36 min.", "BoltzTraP2, band interpolation and Boltzmann transport (39 atoms, 60 bands, 97 irreducible k-points): 9 s on 4 vCPUs (AMD EPYC).", "BoltzTraP2, band interpolation and search for valleys (39 atoms, 60 bands, 97 irreducible k-points): 3 s on 4 vCPUs (AMD EPYC).", "Together these used 21 vCPU-hours."]}}